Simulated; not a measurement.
{"formula": "Sm3Cu3Sb4", "space_group": "I-43d", "property": "Bader charges", "method": {"name": "r²SCAN, with Bader's analysis of the density", "program": "our DFT code", "known_error": "In our tests on ten compounds of lanthanides with 4f in the core, our DFT code's charge on the lanthanide was 0.03 to 0.08 e higher than VASP's, and no other element's differed by more."}, "notes": ["A Bader charge is not an oxidation state: in a salt it's usually smaller, and in an alloy it also counts how the atoms share the space.", "Our own script averages the atoms' charges, and gives any maximum of the density on a bond between two like atoms of a non-metal or metalloid to those atoms.", "The values leave out spin–orbit coupling.", "The remaining notes are on the crystal's structure and ground state.", "Sm is calculated as trivalent, with its 4f electrons held in the core, so their moment and levels are left out. Its PAW file is pslibrary's, regenerated with an added f projector that was set by agreement with VASP.", "Sm's empty 4f level may really lie below the conduction band, and narrow the gap.", "With spin–orbit coupling a gap in r²SCAN is usually too narrow, so it needn't be nearer the real one than the gap without.", "The ground state's values with spin–orbit coupling are our DFT code's without it, plus the changes that VASP finds in r²SCAN, since our DFT code can't add it with our PAW files that hold 4f electrons in the core."], "caution": "The crystal's structure or ground state is in some doubt; see the notes after the results.", "structure": {"cell": {"a": 9.663}, "sites": [["Sm", "12a", 0.375, 0, 0.25], ["Cu", "12b", 0.875, 0, 0.25], ["Sb", "16c", 0.0786, 0.0786, 0.0786]], "relaxed_in": "r²SCAN", "starting_structure": "a calculated one from the Materials Project"}, "values": {"mean_charges_e": {"Sm": 1.57, "Cu": -0.42, "Sb": -0.86}, "mean_basin_volumes_Å3": {"Sm": 19.0, "Cu": 15.9, "Sb": 30.2}}, "ground_state": {"method": "r²SCAN", "program": "our DFT code", "energy_above_hull_meV_per_atom": 0, "magnetic_order_without_4f_moments": "none"}, "notes_on_the_results": {"notes": ["The remaining notes are on the crystal's structure and ground state.", "The ground state's band edges weren't searched for again with spin–orbit coupling, so its gap with that may be too wide.", "Without spin–orbit coupling, a narrow gap in r²SCAN of a compound of Sb, Te, Hg or Tl can be too wide as well as too narrow."]}, "run_times": {"this_property": ["Our DFT code, r²SCAN single point with Bader charges (20 atoms, 5×5×5 k-mesh): 62 s on 4 vCPUs (AMD EPYC)."]}}